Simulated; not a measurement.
{"formula": "NaInTe2", "space_group": "I4/mcm", "property": "relaxed structure and ground state", "method": {"name": "r²SCAN+D4", "program": "dft", "in_general": "The crystal is relaxed with density functional theory in a plane-wave PAW code, using r²SCAN+D4, with spin. That is r²SCAN, a meta-GGA functional, with the D4 correction for dispersion forces. DFT starts from a learned potential's guess (PET-MAD or PET-OMat) where that lies near the starting structure, and from the starting structure too where the guess goes far. A few collinear magnetic orders are tried wherever a moment survives, and the relaxation keeps the starting symmetry unless such an order lowers it. All this is at 0 K, for perfectly ordered crystals, without zero-point energy, spin–orbit coupling or a Hubbard U. D4 adds an attraction between pairs of atoms, whose strength goes by their elements, their numbers of neighbours and their estimated charges, and a term for triples. For many elements the pairs' strength can change abruptly with the number of neighbours, which put steps of up to 40 meV per atom in the energies of their measured crystals as we scaled the cells. Such steps turned up with Be, Na, Mg, K, Ca, Cr, Mn, Fe, Co, Ni, Rb, Sr, Tc, Ru, Pd, In, Sn, Cs, Ba, Eu, Re, Os, Tl and Pb, though seldom with some of them. Smaller ones, of up to about 7 meV per atom, also turned up with some of the other elements, most often Mo and W.", "caveats": ["Spin–orbit coupling, which is left out, may narrow this gap. In our tests on 257 tellurides, pooled over methods from PBE and r²SCAN to hybrids and G₀W₀, it took 0.2 eV off the gap in the median, and up to 0.6."]}, "notes": ["The dispersion term of r²SCAN+D4 can change abruptly with an atom's number of neighbours. As we scaled measured crystals' cells, this put steps of up to 18 meV per atom in the energies of some with Na, and of up to 8 meV per atom in the energies of some with In. We didn't check this crystal or its elements' references for such a step. One could make its cell and energy wrong."], "values": {"volume_Å3_per_atom": 31.18, "density_g_per_cm3": 5.23, "formation_energy_eV_per_atom": -0.734, "band_gap_eV": 0.99, "least_direct_gap_eV": 1.14, "magnetic_order": "none"}, "structure": {"cell": {"a": 8.314, "c": 7.218}, "sites": [["Na", "4a", 0, 0, 0.25], ["In", "4b", 0, 0.5, 0.25], ["Te", "8h", 0.1845, 0.6845, 0]], "relaxed_in": "r²SCAN+D4", "starting_structure": "a measured one from the Crystallography Open Database", "before_relaxation": {"space_group": "I4/mcm", "cell": {"a": 8.33, "c": 7.27}, "sites": [["Na", "4a", 0, 0, 0.25], ["In", "4b", 0, 0.5, 0.25], ["Te", "8h", 0.18, 0.68, 0]]}}, "measured": ["Measured at an unlisted temperature: a = 8.330 Å and c = 7.270 Å (Zeitschrift für Naturforschung B 27, 1308, 1972; COD 7222839). The relaxed volume is 1.1% smaller. In the measured cell, the relaxed fractional coordinates put every atom within 0.06 Å of its measured place."], "notes_on_the_results": {"notes": ["Relaxed NaInTe₂: space group I4/mcm, 8 atoms in the primitive cell, 31.18 Å³ per atom, 5.23 g/cm³", "Neighbours: Na has 8 Te at 3.53 Å. In has 4 Te at 2.82 Å [InTe₄ tetrahedron, angles 100 to 114°]. Te has 2 In at 2.82 Å (80° apart) and 4 Na at 3.53 Å. The shortest Na–Na distance is 3.61 Å and In–In 3.61 Å.", "Formation energy: −0.734 eV per atom, from bcc Na (space group Im-3m), fcc In (space group Fm-3m, not its usual form) and trigonal Te (space group P3_121).", "Magnetism: no moments survive from a start with parallel spins.", "Band gap (r²SCAN+D4): 0.99 eV, indirect, from a point near k = (0.22, 0.22, 0) to the zone-boundary point k = (1, 0, 0). The least direct gap is 1.14 eV, at the zone-boundary point k = (1, 0, 0). Spin–orbit coupling, which is left out, may narrow this gap. In our tests on 257 tellurides, pooled over methods from PBE and r²SCAN to hybrids and G₀W₀, it took 0.2 eV off the gap in the median, and up to 0.6. Here k is in the reciprocal axes of the conventional cell."]}, "run_times": {"this_calculation": ["r²SCAN+D4 single point (8 atoms, 32 k-points, spin-polarised): 9 s on 4 vCPUs (AMD EPYC).", "r²SCAN+D4 relaxation, 2 runs (8 atoms): 8 s (32 k-points, 5 steps) and 10 s (192 k-points, 4 steps) on 4 vCPUs (AMD EPYC).", "r²SCAN+D4 single point with band energies, 2 runs (8 atoms, 32 k-points): 5 s (bands at 11 k-points) and 7 s (bands at 35 k-points) on 4 vCPUs (AMD EPYC).", "Together these used 2.6 vCPU-minutes."]}}